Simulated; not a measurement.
{"formula": "ZrCr2", "space_group": "I4_1/amd", "property": "surface energy and work function", "of": {"face": "(1 0 1)", "terminations": ["3 Cr, with Zr at 1.59 Å beneath it as cut", "Zr, with Cr at 0.53 Å beneath it as cut"]}, "method": {"name": "r²SCAN on a slab", "program": "dft", "known_error": "In our r²SCAN tests on four faces of Fe and Ni, work functions were 0.25 to 1.0 eV too low, and Fe's mean surface energy matched measurement; other magnets' are untested."}, "notes": ["The slab was started in the crystal's magnetic order, and no other was tried at the face.", "The surface stress is rough: in our test on one face of a metal, it went from 0.8 to 1.9 N/m with the mesh and the thickness.", "The moments are sizes, for each element's outermost atoms, however deep those lie. Each is within a sphere whose radius is about 0.4 of its atom's shortest bond, so a change in that bond at the face changes the value by that alone.", "The cut breaks 38.2 Zr–Cr (2.93 to 3.13 Å), 12.7 Cr–Cr (2.57 to 2.69 Å) and 4.2 Zr–Zr (3.20 Å) bonds per nm², for the two new faces together.", "The slab's two sides differ, so its energy and stress are their means, and any pair of numbers is in the order of the terminations.", "The slab is bare and stoichiometric. A learned potential (PET-OMat) chose its cut and starting positions, from which r²SCAN relaxed it, with its middle held. A reconstruction may have been missed, and no other thickness was tried.", "The remaining notes are on the crystal's structure and ground state.", "r²SCAN puts the magnetic metals Cr, Fe and Co too low in energy beside many of their compounds, so one that has been made can seem unstable, most of all where that element is among its competing phases.", "r²SCAN can give a metal moments that are too large, or that the real one lacks, and can choose the wrong order.", "r²SCAN's large moments on Cr made several metals' volumes over 5% too large in our tests."], "caution": "The crystal's structure or ground state is in some doubt; see the notes after the results.", "values": {"mean_surface_energy_J_per_m2": 2.03, "work_function_eV": [4.25, 3.91], "mean_tensile_surface_stress_averaged_over_directions_N_per_m": 0.0, "outer_atoms_move_out_from_slab_middle_A": [{"Cr": {"least": -0.09, "greatest": 0.08}}, {"Zr": -0.18}], "moment_within_spheres_of_topmost_atoms_μB": [{"Cr": 3.29}, {"Cr": 3.39}], "their_moment_within_spheres_in_the_crystal_μB": [{"Cr": 2.65}, {"Cr": 2.65}]}, "structure": {"origin_choice": 2, "cell": {"a": 5.372, "c": 6.942}, "sites": [["Zr", "4a", 0, 0.75, 0.125], ["Cr", "8d", 0, 0, 0.5]], "relaxed_in": "r²SCAN", "starting_structure": "a measured one from the Crystallography Open Database", "slab": {"atoms": 18, "thickness_A": 12.7, "surface_cell": {"a": 5.15, "b": 5.15, "gamma": 62.9}}}, "ground_state": {"method": "r²SCAN", "program": "dft", "energy_above_hull_meV_per_atom": 119, "magnetic_order": "antiferromagnetic"}, "notes_on_the_results": {"notes": ["Another cut of this face gives 2.21 J/m².", "The remaining notes are on the crystal's structure and ground state.", "Its volume ends 7% larger than in the measured structure from which it began, which is beyond the usual error.", "The crystal's relaxation began in space group Fd-3m with 6 atoms in the primitive cell, and didn't keep that symmetry."]}, "run_times": {"this_property": ["The learned potential PET-OMat, first guess at the structure, which DFT may not use (6 atoms): 8 s on 4 vCPUs (AMD EPYC).", "The learned potential PET-OMat, screening and relaxations of candidate slabs, 4 runs (at most 96 atoms): from 31 s (1 face) to 2.0 min (12 faces) on 16 vCPUs (Intel Xeon), summing to 3.7 min.", "r²SCAN relaxation in a fixed cell, 6 runs (spin-polarised, cell with vacuum, 6 steps): from 49 s (18 atoms, 49 k-points) to 2.5 min (36 atoms, 28 k-points) on 16 vCPUs (AMD EPYC), summing to 12 min.", "r²SCAN single point, 12 runs (spin-polarised): from 29 s (6 atoms, 1,936 k-points) to 4.8 min (18 atoms, 121 k-points, cell with vacuum) on 16 vCPUs (AMD EPYC), summing to 21 min.", "Together these used 9.8 vCPU-hours.", "These runs were for 6 cuts of its faces together."]}}